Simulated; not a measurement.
{"formula": "TlCrSnCl6", "space_group": "P312", "property": "band gap", "method": {"name": "HSE06, without phonons or spin–orbit coupling, but for the values that name the coupling", "program": "dft", "known_error": "In our tests on 44 magnetic insulators of 3d metals, HSE06 missed the measured gap, mostly an edge of absorption, by 0.7 eV on average, and was usually too wide."}, "notes": ["Whether the gap is direct is judged in the zone of the magnetic cell, which is twice as large as the crystal's primitive cell and folds its bands.", "Excitations within a partly filled d shell can absorb light far below this gap.", "That is with the moments along c, and is only an estimate, since a magnet's band edges may be other states in the two methods.", "The remaining notes are on the crystal's structure and ground state.", "r²SCAN+U+rVV10 can choose the wrong magnetic order, or give one to a crystal that really has none."], "structure": {"cell": {"a": 6.877, "c": 6.434}, "sites": [["Tl", "1a", 0, 0, 0], ["Cr", "1d", "1/3", "2/3", 0.5], ["Sn", "1f", "2/3", "1/3", 0.5], ["Cl", "6l", 0.0504, 0.3929, 0.2838]], "relaxed_in": "r²SCAN+U+rVV10 (U = 1 eV on Cr)", "starting_structure": "a calculated one from the Alexandria database"}, "values": {"band_gap_eV": 2.52, "gap_type": "indirect", "least_direct_gap_eV": 2.57, "band_gap_with_spin_orbit_eV": 2.49, "sizes_of_the_largest_moments_within_atomic_spheres_μB": {"Cr": 2.76}}, "ground_state": {"method": "r²SCAN+U+rVV10", "program": "dft", "energy_above_hull_meV_per_atom": 74, "band_gap_eV": 1.68, "band_gap_with_spin_orbit_eV": 1.65, "magnetic_order": "antiferromagnetic"}, "notes_on_the_results": {"notes": ["The gap with spin–orbit coupling is HSE06's, less the 0.03 eV that the coupling takes from the gap in r²SCAN+U+rVV10 on this structure."]}, "run_times": {"this_property": ["HSE06 single point with band energies (18 atoms, 18 k-points, bands at 6 k-points, spin-polarised): 2.5 min on 16 vCPUs (Intel Xeon)."]}}